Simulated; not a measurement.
{"material": "amorphous In₁₉Ge₁₃Se₆₈", "nominal_atomic_percent": {"Ge": 13.0, "In": 19.0, "Se": 68.0}, "how_its_cells_were_made": "A learned potential (a NEP) cooled 6 melts of about 100 atoms (starting temperature 1200 K) at 0.7 K/ps, under 0.3 GPa, and another, PET-MAD, annealed them. VASP, in r²SCAN+rVV10 without spin, then relaxed each glass's atoms and volume at 0 K. The melts were cooled under a load, which was chosen to bring six trial glasses near their measured densities. So fast a quench leaves more disorder than a real glass has, and the composition may really crystallise or unmix.", "cell": "Number 2 of 6. One cell's values scatter about the glass's.", "atoms_in_the_cell": {"Ge": 13, "In": 20, "Se": 70}, "structure": {"method": "A learned potential's quench, last relaxed in r²SCAN+rVV10 by our DFT code.", "cubic_cell_side_angstrom": 14.42, "positions_angstrom": {"Ge": [[1.13, 12.36, 8.33], [0.94, 0.9, 0.26], [8.07, 1.36, 8.72], [5.74, 4.12, 4.55], [11.61, 10.26, 2.14], [3.38, 10.08, 0.47], [14.24, 6.07, 4.06], [4.92, 12.17, 2.99], [1.36, 3.05, 7.79], [6.11, 12.39, 9.03], [6.21, 3.55, 11.35], [9.63, 12.83, 9.93], [10.09, 9.79, 13.96]], "In": [[11.6, 8.32, 5.3], [2.08, 6.18, 9.79], [10.91, 13.15, 13.51], [12.18, 4.82, 13.25], [8.39, 4.12, 14.27], [9.4, 2.27, 3.86], [4.7, 6.37, 13.67], [0.51, 9.04, 8.36], [10.12, 4.05, 9.77], [12.28, 14.12, 2.47], [13.7, 11.32, 5.61], [8.66, 10.53, 7.0], [2.94, 6.06, 5.71], [1.72, 4.0, 1.35], [8.46, 13.13, 1.95], [5.66, 8.25, 3.09], [14.03, 0.55, 5.64], [2.89, 8.94, 11.58], [3.3, 2.33, 12.95], [6.0, 0.75, 4.12]], "Se": [[12.23, 3.4, 0.97], [4.29, 13.37, 4.89], [4.15, 12.53, 10.37], [4.3, 2.45, 10.6], [0.64, 3.98, 4.84], [12.13, 7.99, 11.31], [2.92, 13.87, 8.83], [7.32, 6.51, 0.3], [3.67, 7.86, 1.4], [7.45, 3.61, 9.23], [11.61, 12.45, 11.13], [9.1, 8.87, 5.14], [10.5, 6.34, 8.45], [11.97, 2.88, 11.22], [5.44, 8.98, 12.37], [2.68, 14.32, 13.47], [9.78, 5.15, 12.26], [6.04, 10.87, 7.23], [6.21, 5.87, 11.51], [9.98, 8.62, 1.59], [9.81, 8.61, 11.96], [9.36, 3.77, 6.01], [6.67, 10.63, 3.35], [13.82, 4.01, 6.86], [0.02, 13.09, 3.86], [4.18, 3.94, 0.38], [2.79, 11.43, 2.29], [3.18, 8.46, 9.05], [13.17, 7.2, 13.23], [3.21, 4.63, 7.94], [0.42, 11.04, 10.12], [6.41, 0.02, 7.78], [9.97, 12.66, 7.63], [1.01, 7.71, 5.36], [0.47, 6.21, 1.79], [1.62, 10.26, 13.36], [7.68, 11.63, 10.67], [5.9, 13.78, 1.5], [10.04, 0.51, 0.76], [13.46, 13.37, 7.66], [6.79, 5.89, 5.84], [12.42, 9.73, 7.28], [13.35, 9.43, 3.46], [2.01, 1.3, 6.39], [10.08, 2.1, 7.49], [7.03, 2.25, 13.14], [12.29, 10.76, 14.29], [14.03, 6.77, 9.3], [7.47, 6.47, 2.68], [12.16, 1.69, 4.11], [1.52, 1.63, 2.41], [8.48, 14.31, 4.46], [13.51, 1.44, 10.17], [5.41, 10.76, 13.9], [1.72, 10.81, 6.57], [8.27, 6.83, 8.93], [13.61, 13.73, 0.21], [9.06, 0.6, 10.68], [5.42, 2.42, 6.09], [0.61, 3.01, 13.49], [1.07, 2.69, 10.11], [10.65, 12.08, 3.29], [7.92, 9.07, 9.23], [3.8, 4.99, 3.54], [5.21, 7.66, 5.73], [11.96, 5.91, 4.55], [6.88, 3.0, 2.76], [8.65, 11.68, 13.98], [10.15, 4.07, 1.87], [2.3, 6.38, 12.38]]}}, "density": {"method": "The volume that VASP's r²SCAN+rVV10 gave after the learned potential's quench.", "known_error": "It was about 4% under the measured density in 32 chalcogenide glasses and films.", "g_per_cm3": 4.86}, "thermal_conductivity": {"method": "Calculated by the harmonic theory of Allen and Feldman, in r²SCAN+rVV10 without spin, by our plane-wave PAW DFT code. That relaxed the cell's atoms again at its volume, to 0.003 eV/Å, and found its force constants by perturbation theory, at 300 eV and Γ. They were interpolated to 4×4×4 wavevectors. The long-ranged forces of the Born charges are left out in this cell, where the filled and empty levels at that k-point, which may be a defect's, lie within 0.5 eV, and the levels there are smeared by 0.05 eV. A mode's diffusivity sums its couplings to the others by the heat flux, and we gave that sum's delta function a Gaussian's standard deviation of 0.38 meV, which is four spacings of the lower half of the modes. The modes have Bose–Einstein statistics, and the structure is frozen at every temperature. Anharmonicity, the long free paths of sound waves, any electrons' heat and a film's interfaces are left out.", "known_error": "It usually reads low, and it failed its check on changes. For about 35 chalcogenide glasses and films at room temperature, it gave a median of about 0.75 of the measured value, and 0.6 to 1.15 for eight in ten. Most bulk selenides read about 0.7, as did Ge₂Sb₂Te₅, the best-measured film, while one laboratory's films and two Te-rich glasses mostly read high. It followed the changes among bulk Ge–Ga–Se glasses, but among like tellurides it did worse than assuming none. Other temperatures are unchecked, and many such glasses soften or crystallise below 600 K.", "at_300_k_w_per_m_k": 0.153, "along_x_y_and_z_at_300_k_w_per_m_k": [0.14, 0.167, 0.152], "by_temperature_w_per_m_k": {"100 K": 0.139, "150 K": 0.147, "200 K": 0.151, "250 K": 0.152, "300 K": 0.153, "400 K": 0.154, "500 K": 0.155, "600 K": 0.155}}, "run_times": ["r²SCAN+rVV10 relaxation, perturbation theory and Allen–Feldman sums in our DFT code (103 atoms): 1,079 s on 16 vCPUs (AMD EPYC)."]}